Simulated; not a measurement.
{"formula": "TiCoSb", "space_group": "F-43m", "property": "point defect", "of": {"defect": "Ge on Sb's site"}, "method": {"name": "HSE06 supercell at one k-point, with the atoms held where r²SCAN left them after a search in PBEsol, and corrected for its size", "program": "VASP 6.6.1, with our DFT code for the band gap and the permittivities, and pydefect 0.10.1 for the correction", "known_error": "Only two deep acceptors' levels were checked, which were 0.06 and 0.13 eV deeper than measured."}, "notes": ["Charges from +1 to −1 were calculated, in a supercell of 48 atoms whose images lie 10.1 Å apart. There, at one mean-value k-point, away from Γ, VASP relaxed six defect structures with PBEsol, and then, with r²SCAN, the best at each charge that the defect held. A relaxation stops, often at its first step in the second functional, once it is predicted to gain under 4 meV more in the first or 8 meV in the second, and that gain is counted. One that runs out of steps may have up to 50 meV left. The size correction (after Kumagai and Oba) uses a static permittivity of 29.", "This method can miss carriers that trap themselves on low-spin Co in its oxides, so it may miss one on Co here, and a shallow level may in truth be deep.", "Only the nearest neighbours are listed, so longer bonds may be left out.", "HSE06 may make the gap of a non-magnetic compound of Co far too wide, as it does pyrite's by over 1 eV, so levels may lie nearer one edge or both than is given.", "The remaining notes are on the crystal's structure and ground state.", "The gap in r²SCAN is typically 20 to 30% too narrow, by our tests."], "caution": "Some of these results are doubtful; see the notes after them.", "structure": {"cell": {"a": 5.853}, "sites": [["Ti", "4a", 0, 0, 0], ["Co", "4c", 0.25, 0.25, 0.25], ["Sb", "4b", 0.5, 0.5, 0.5]], "relaxed_in": "r²SCAN", "starting_structure": "a calculated one from the Materials Project"}, "values": {"host_band_gap_eV": 1.41}, "ground_state": {"method": "r²SCAN", "program": "our DFT code", "energy_above_hull_meV_per_atom": 0, "magnetic_order": "none"}, "notes_on_the_results": {"notes": ["VASP then ran HSE06 on two of the defect's structures and on the perfect cell, with the atoms held. Those are the states that were stable in r²SCAN or might become so, and the hybrid hasn't tested any other charge. The valence-band top is the perfect cell's highest level, moved by r²SCAN's step from its k-point to the true top, and the gap of 1.4 eV is HSE06's by our DFT code. These values leave out spin–orbit coupling, which narrows the ground state's gap by 0.02 eV.", "In a hybrid, at least one of this crystal's defects came out stable throughout the gap with its spin spread over many atoms. So the host's own atoms probably take moments in any cell that has spin, which then lies far too low beside those that were run without it. No charge or level here is settled.", "As the Fermi level rises through the gap, the defect's charge seems to go from 0 to −1. (0/−1) came out shallow: no deeper state of its hole was found, and a hydrogen-like model with a calculated band mass of 1.8 free-electron masses binds it by roughly 0.028 eV. No positive state was found to be stable in the gap.", "Counting from the valence-band top, the study from r²SCAN's energies, in the same gap, has (0/−1) shallow, about 0.028 eV from the valence-band top by a hydrogen-like model.", "At a charge of −1, it has 4 Co at 2.49 Å and 6 Ti at 2.85 Å, where Sb had 4 Co at 2.53 Å and 6 Ti at 2.93 Å.", "In HSE06 some of the charge is in a band at a charge of 0, so that state is left out.", "These further numbers aren't settled. A state at a charge of 0 isn't counted, since some of the charge is in a band. If it is counted, then by HSE06's own states, at 0 and −1, (0/−1) lies 0.58 eV above the valence-band top. The energy of so spread a hole depends on the cell. At its one k-point, the perfect crystal's highest filled level lies 0.21 eV below the valence-band top, and the hole gains up to 0.16 eV by exchange with itself."]}, "run_times": {"this_property": ["Our DFT code, r²SCAN single point (3 atoms, 6×6×6 k-mesh): 4 s on 4 vCPUs (Intel Xeon 6975P-C).", "Our DFT code, HSE06 single point with band energies (3 atoms, 7×7×7 k-mesh, bands at 5 k-points): 44 s on 16 vCPUs (AMD EPYC).", "Our DFT code, r²SCAN single point with band energies (3 atoms, 7×7×7 k-mesh, bands at 4 k-points): 5 s on 4 vCPUs (AMD EPYC).", "Our DFT code, r²SCAN DFPT Γ-point phonons, permittivity and Born charges with their ground state (3 atoms, 7×7×7 k-mesh, further k-points of its own for the field's response): 8 s on 4 vCPUs (AMD EPYC).", "pydefect, finite-size charge corrections, 6 runs: 2 to 3 s each on 4 vCPUs (AMD EPYC), summing to 16 s.", "Its runs, timed or not, include those on the perfect crystal, and the semilocal search for the defect's structures."]}}